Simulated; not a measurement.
{"formula": "Ni5AgGa4", "space_group": "P4/mmm", "property": "electric field gradients and quadrupole couplings", "method": {"name": "r²SCAN", "program": "our DFT code", "known_error": "In our tests on 74 crystals, 83 quadrupole couplings of various elements lay typically 10% from the measured ones, and within 25% four times in five, though small ones can be far off."}, "notes": ["The gradients are for atoms at rest. Vzz is the tensor's principal value of largest size. A coupling is the size of eQVzz/h, for the isotope's tabulated quadrupole moment Q (Stone, IAEA, INDC(NDS)-0833, 2021). A site's number counts its element's sites in the structure's order."], "caution": "Some of these results are doubtful; see the notes after them.", "values": {"sites": {"Ni1": {"Vzz_1e21_V_per_m2": 0.05, "asymmetry": 0.0, "isotope": "61Ni", "quadrupole_coupling_size_MHz": 0.18, "highest_NQR_line_MHz": 0.09}, "Ni2": {"Vzz_1e21_V_per_m2": -0.38, "asymmetry": 0.0, "isotope": "61Ni", "quadrupole_coupling_size_MHz": 1.47, "highest_NQR_line_MHz": 0.735}, "Ni3": {"Vzz_1e21_V_per_m2": -0.59, "asymmetry": 0.0, "isotope": "61Ni", "quadrupole_coupling_size_MHz": 2.31, "highest_NQR_line_MHz": 1.16}, "Ag": {"Vzz_1e21_V_per_m2": -0.45, "asymmetry": 0.0}, "Ga1": {"Vzz_1e21_V_per_m2": -0.26, "asymmetry": 0.0, "Vzz_axis": "along c", "isotope": "69Ga", "quadrupole_coupling_size_MHz": 1.06, "highest_NQR_line_MHz": 0.53}, "Ga2": {"Vzz_1e21_V_per_m2": -0.2, "asymmetry": 0.0, "Vzz_axis": "along c", "isotope": "69Ga", "quadrupole_coupling_size_MHz": 0.84, "highest_NQR_line_MHz": 0.42}}}, "structure": {"cell": {"a": 2.862, "c": 15.001}, "sites": [["Ni", "1a", 0, 0, 0], ["Ni", "2g", 0, 0, 0.1926], ["Ni", "2g", 0, 0, 0.3799], ["Ag", "1d", 0.5, 0.5, 0.5], ["Ga", "2h", 0.5, 0.5, 0.0968], ["Ga", "2h", 0.5, 0.5, 0.2917]], "relaxed_in": "r²SCAN", "starting_structure": "a calculated one from the Alexandria database"}, "ground_state": {"method": "r²SCAN", "program": "our DFT code", "energy_above_hull_meV_per_atom": 82, "magnetic_order": "none"}, "notes_on_the_results": {"notes": ["At Ga1, a coarser mesh of k-points changes the gradient by 9%.", "By Löwdin's projections, Ga1's p orbital along the axis of Vzz holds 0.83 electrons, and the two across it 0.82 each on average; Ga2's p orbital along the axis of Vzz holds 0.91 electrons, and the two across it 0.82 each on average. These counts move charge from anions to cations, so they compare only between sites with like neighbours, and to about 0.03 electron. In our tests an imbalance of under 0.2 electron followed the gradient poorly.", "The gradient at Ni1, Ni2 and Ni3 is less sure than the known error says. In our repeats of gradients over 0.3 × 10²¹ V/m² that passed our other checks, our DFT code's and VASP's sizes differed by over a quarter at 17 of 48 sites of Ni and 12 of 44 of Ir, against 4% of all others.", "At Ni1, Ni2, Ni3 and Ag, a coarser mesh of k-points may change the gradient by up to a quarter, or by 0.04 × 10²¹ V/m² where it is small."]}, "run_times": {"this_property": ["Our DFT code, r²SCAN single point with electric field gradients (10 atoms, 3,136 k-points): 42 s on 16 vCPUs (Intel Xeon).", "Our DFT code, r²SCAN single point with electric field gradients (10 atoms, 1,452 k-points): 81 s on 4 vCPUs (Intel Xeon).", "Our DFT code, r²SCAN single point (10 atoms, 864 k-points): 67 s on 4 vCPUs (Intel Xeon).", "Together these used 21 vCPU-minutes."]}}